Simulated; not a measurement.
{"formula": "YCo2Ga3", "space_group": "P6/mmm", "property": "electric field gradients and quadrupole couplings", "method": {"name": "r²SCAN", "program": "dft", "known_error": "In our tests on 74 crystals, none a known magnet or with a U, 83 quadrupole couplings lay typically 10% from the measured ones, but small ones can be far off, and in four salts with nearly degenerate d orbitals Fe's Mössbauer splittings were mostly 1.6 to 3 times too large."}, "notes": ["The gradients are for atoms at rest. Vzz is the tensor's principal value of largest size. A coupling is the size of eQVzz/h, for the isotope's tabulated quadrupole moment Q (Stone, IAEA, INDC(NDS)-0833, 2021).", "The gradients are those of the magnetic state, whose order, uneven filling of the orbitals or slight distortion can give a site a gradient or an asymmetry that the structure's symmetry forbids. Where it makes a site's atoms differ, the largest is given. An NQR line leaves out the hyperfine field of that order, which would split it.", "The remaining notes are on the crystal's structure and ground state.", "r²SCAN puts the magnetic metals Cr, Fe and Co too low in energy beside many of their compounds, so one that has been made can seem unstable, most of all where that element is among its competing phases.", "r²SCAN can give a metal moments that are too large, or that the real one lacks, and can choose the wrong order."], "caution": "Some of these results are doubtful; see the notes after them.", "structure": {"cell": {"a": 5.217, "c": 3.948}, "sites": [["Y", "1a", 0, 0, 0], ["Co", "2c", "1/3", "2/3", 0], ["Ga", "3g", 0.5, 0, 0.5]], "relaxed_in": "r²SCAN", "starting_structure": "a calculated one from the Alexandria database"}, "values": {"sites": {"Y": {"Vzz_1e21_V_per_m2": 11.8, "asymmetry": 0.0}, "Co": {"Vzz_1e21_V_per_m2": 4.96, "asymmetry": 0.0, "isotope": "59Co", "quadrupole_coupling_size_MHz": 50.4, "highest_NQR_line_MHz": 10.8}, "Ga": {"Vzz_1e21_V_per_m2": -10.3, "asymmetry": 0.47, "Vzz_axis": "along c", "isotope": "69Ga", "quadrupole_coupling_size_MHz": 42.6, "highest_NQR_line_MHz": 22.1}}}, "ground_state": {"method": "r²SCAN", "program": "dft", "energy_above_hull_meV_per_atom": 81, "magnetic_order": "antiferromagnetic"}, "notes_on_the_results": {"notes": ["By Löwdin's projections, Ga's p orbital along the axis of Vzz holds 1.01 electrons, and the two across it 0.74 each on average. These counts move charge from anions to cations, so they compare only between sites with like neighbours, and to about 0.03 electron. In our tests such counts followed large changes of a gradient, but not always those of about 10%.", "At Y and Co, a coarser mesh of k-points may change the gradient by up to a quarter, or by 0.04 × 10²¹ V/m² where it is small.", "The remaining notes are on the crystal's structure and ground state.", "Another structure of this formula, one from OQMD in space group Cmcm, lies 26 meV per atom below the crystal."]}, "run_times": {"this_property": ["r²SCAN single point with electric field gradients, 2 runs (12 atoms, spin-polarised): 19 s (700 k-points) and 21 s (1,152 k-points) on 16 vCPUs.", "r²SCAN single point (12 atoms, 700 k-points, spin-polarised): 25 s on 16 vCPUs (AMD EPYC).", "Together these used 17 vCPU-minutes."]}}